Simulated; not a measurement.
{"material": "amorphous Al₀.₉Ca₀.₁O₁.₄₅ on 4H-SiC", "family": "amorphous insulators on GaN and silicon carbide", "design": {"channel": "4H-SiC", "host": "Al", "guest": "Ca", "share": 0.1, "nitrogen": 0}, "what": "one cell of amorphous Al₀.₉Ca₀.₁O₁.₄₅", "formula": "Al46Ca5O74", "method": "Quenched from the melt with the learned potential PET-MAD, which also gave the vibrations, and relaxed with its cell in r²SCAN (our DFT code). The gap with vibrations is from one snapshot, so its difference from the gap at rest is noisy. A gap is at Γ. It passes over one filled level for every 20 anions, and up to as many empty ones that are spread over fewer than ten atoms. Our DFT code is version 0.2.0, and VASP is version 6.6.1, in our patched build r10. PET-MAD gives forces in two ways, as the gradient of its energy and by a quicker direct prediction, which needn't agree with it. This cell was quenched with the gradient, and the glasses in the method's own check against measurements with the direct forces. The optical permittivity is from r²SCAN in VASP.", "check_against_measurements": {"summary": "Barriers for holes were compared with 18 photoemission values from three groups, mostly of simple oxides on GaN. A change of insulator within one group's values was 0.63 eV off, against 1.03 eV for predicting no change, but among the metal oxides alone it was hardly better than predicting no change. Barriers for electrons failed the same check (1.6 eV off, no better than no change), and oxynitrides, the interface's own dipole and the other properties are unchecked.", "properties": {"barrier for holes": {"bar": "missed, with an error in a change of 0.63 eV, where 0.5 was allowed and predicting no change gives 1.03", "least_change_taken_as_resolved": "0.65 eV"}}, "failed": {"barrier for electrons": "an error in a change of 1.63 eV, against a bar of 0.50 and 1.60 for predicting no change"}}, "known_limit": "Against 12 measured cases on GaN and SiC, ten of this method's conduction edges were within about 0.8 eV, as often high as low. MgO's was about 3 eV too low, and that of an oxide of Al and Ti 1.5 eV too high. So a change in the barrier for electrons between insulators was no better than predicting none.", "caveats": ["By our own rule, a cell is partly crystallised if its cations' strongest Bragg peak is over half a perfect crystal's. Glassy ones have 0.15 to 0.4 of it, and some lie between.", "The hybrid's gaps of these glasses can miss those of real films by about 2 eV either way. Silica's is 9.9 eV against a measured 8.9 (Afanas'ev and Stesmans, 2000), and MgO's barriers on GaN are 2.3 eV for holes and 0.1 for electrons, against a measured 1.2 and 2.8 (Supardan and colleagues, 2019)."], "quench_ps": 14.1, "partly_crystallised": false, "density_g_cm3": 2.987, "optical_permittivity_zz": 2.739, "gap_ev": {"r2scan": 4.061, "hse06": 5.156, "dielectric_dependent_pbe0": 7.041, "dielectric_dependent_pbe0_with_vibrations": 6.822}, "cations": {"Al": {"anions_around": 4.391, "median_bond_angstrom": 1.795}, "Ca": {"anions_around": 6.2, "median_bond_angstrom": 2.424}}, "largest_force_left_ev_angstrom": 0.032, "structure_from_learned_potential": {"lattice_angstrom": [[11.373, 0.0, 0.0], [0.0, 11.373, 0.0], [0.0, 0.0, 11.373]], "sites_fractional": [["Ca", 0.358, 0.5408, 0.9071], ["O", 0.807, 0.1736, 0.7235], ["O", 0.3092, 0.8769, 0.3441], ["O", 0.5552, 0.1007, 0.1781], ["O", 0.2968, 0.015, 0.1251], ["O", 0.664, 0.8569, 0.637], ["O", 0.1697, 0.8869, 0.6853], ["Al", 0.9473, 0.9543, 0.4108], ["O", 0.393, 0.6142, 0.3493], ["Ca", 0.5789, 0.9032, 0.8039], ["O", 0.9012, 0.2624, 0.4912], ["O", 0.6235, 0.0296, 0.9466], ["O", 0.1067, 0.6312, 0.6021], ["O", 0.1362, 0.8234, 0.1655], ["Al", 0.1665, 0.9997, 0.82], ["O", 0.4614, 0.7726, 0.9218], ["Al", 0.3121, 0.892, 0.6211], ["Al", 0.5363, 0.1456, 0.8854], ["Ca", 0.8575, 0.0827, 0.8945], ["Al", 0.9406, 0.9279, 0.1239], ["O", 0.0322, 0.8182, 0.4383], ["Al", 0.4055, 0.6138, 0.1942], ["Al", 0.2815, 0.3748, 0.185], ["Al", 0.8671, 0.7294, 0.935], ["Al", 0.3085, 0.2358, 0.4118], ["Ca", 0.5283, 0.6476, 0.6133], ["Al", 0.0488, 0.7607, 0.2893], ["O", 0.9208, 0.8009, 0.6425], ["O", 0.7941, 0.9733, 0.452], ["Al", 0.773, 0.3521, 0.0089], ["Al", 0.1192, 0.1372, 0.5906], ["Al", 0.412, 0.9935, 0.4022], ["O", 0.1803, 0.4861, 0.7927], ["O", 0.7466, 0.4435, 0.8755], ["Al", 0.9063, 0.2648, 0.6524], ["Al", 0.0191, 0.2521, 0.377], ["Al", 0.6584, 0.1975, 0.6815], ["O", 0.3911, 0.2572, 0.5404], ["O", 0.2114, 0.8692, 0.9202], ["O", 0.8088, 0.0124, 0.1073], ["Al", 0.6513, 0.0075, 0.0985], ["O", 0.6056, 0.3424, 0.6587], ["Al", 0.6663, 0.8803, 0.4809], ["O", 0.43, 0.3045, 0.1759], ["Al", 0.0751, 0.5283, 0.8982], ["O", 0.4904, 0.5049, 0.7451], ["Al", 0.6799, 0.7119, 0.1664], ["O", 0.7487, 0.6172, 0.2671], ["O", 0.3598, 0.0207, 0.5458], ["O", 0.131, 0.4392, 0.1877], ["Al", 0.0132, 0.367, 0.1053], ["Al", 0.8912, 0.1527, 0.1769], ["O", 0.3511, 0.7632, 0.5441], ["Al", 0.7774, 0.7715, 0.6977], ["Al", 0.3823, 0.1503, 0.6596], ["O", 0.3384, 0.5058, 0.1178], ["O", 0.5712, 0.3129, 0.3537], ["O", 0.796, 0.6818, 0.0654], ["O", 0.9879, 0.6236, 0.2384], ["Al", 0.1704, 0.1043, 0.0763], ["O", 0.4389, 0.187, 0.9945], ["O", 0.0246, 0.4216, 0.405], ["Al", 0.9965, 0.7059, 0.5413], ["Al", 0.3917, 0.1485, 0.1585], ["O", 0.7473, 0.4526, 0.4586], ["O", 0.9885, 0.2689, 0.2234], ["O", 0.9327, 0.602, 0.8599], ["O", 0.7758, 0.8132, 0.8469], ["Al", 0.7948, 0.1378, 0.4243], ["Al", 0.4341, 0.3915, 0.6452], ["O", 0.3645, 0.7638, 0.1467], ["O", 0.1695, 0.6595, 0.3483], ["O", 0.3884, 0.91, 0.7533], ["O", 0.5138, 0.4685, 0.5084], ["O", 0.8975, 0.6068, 0.4779], ["Al", 0.8996, 0.444, 0.5003], ["O", 0.5305, 0.1047, 0.7282], ["O", 0.5462, 0.6448, 0.1331], ["Al", 0.4941, 0.7785, 0.0658], ["O", 0.6842, 0.1933, 0.5225], ["Al", 0.5932, 0.4075, 0.8205], ["O", 0.89, 0.4225, 0.6602], ["O", 0.8699, 0.231, 0.0315], ["Al", 0.8615, 0.5806, 0.1667], ["O", 0.0086, 0.9899, 0.8018], ["O", 0.7624, 0.1802, 0.2748], ["O", 0.9485, 0.0988, 0.3471], ["Al", 0.299, 0.7304, 0.4063], ["O", 0.1418, 0.6374, 0.9811], ["Al", 0.5065, 0.3238, 0.0453], ["O", 0.6362, 0.2571, 0.8625], ["O", 0.6658, 0.7245, 0.4565], ["Al", 0.3798, 0.4805, 0.4355], ["O", 0.0202, 0.0202, 0.5505], ["O", 0.2301, 0.106, 0.7007], ["Al", 0.8285, 0.5199, 0.768], ["O", 0.0265, 0.056, 0.1163], ["O", 0.0501, 0.2381, 0.6823], ["O", 0.6184, 0.8532, 0.1248], ["O", 0.9698, 0.8258, 0.006], ["O", 0.2322, 0.2293, 0.1408], ["O", 0.8728, 0.4474, 0.099], ["O", 0.3671, 0.1217, 0.3231], ["O", 0.3119, 0.4915, 0.5779], ["Al", 0.2767, 0.8819, 0.1942], ["Al", 0.6218, 0.2371, 0.2371], ["O", 0.0599, 0.3878, 0.9606], ["Al", 0.2251, 0.5786, 0.6756], ["Al", 0.6259, 0.3512, 0.4888], ["O", 0.3804, 0.2856, 0.7536], ["Al", 0.0189, 0.919, 0.6678], ["O", 0.7416, 0.6224, 0.6934], ["O", 0.9308, 0.8666, 0.2628], ["O", 0.2975, 0.3813, 0.3484], ["Al", 0.3297, 0.8016, 0.8424], ["O", 0.6525, 0.317, 0.1023], ["O", 0.551, 0.9395, 0.405], ["Ca", 0.1866, 0.2824, 0.8242], ["Al", 0.1212, 0.7813, 0.0115], ["Al", 0.0923, 0.5242, 0.3084], ["O", 0.3089, 0.6751, 0.7643], ["O", 0.1748, 0.1109, 0.9263], ["Al", 0.7504, 0.6053, 0.4226], ["O", 0.1558, 0.2039, 0.4508], ["O", 0.5135, 0.4384, 0.952]]}, "structure_after_r2scan": {"lattice_angstrom": [[11.292, -0.106, -0.05], [-0.106, 11.302, -0.055], [-0.05, -0.055, 11.441]], "sites_fractional": [["Ca", 0.3609, 0.5455, 0.9076], ["O", 0.8051, 0.1753, 0.7242], ["O", 0.3075, 0.8782, 0.3467], ["O", 0.554, 0.1006, 0.1775], ["O", 0.2978, 0.0132, 0.124], ["O", 0.6622, 0.8568, 0.6372], ["O", 0.1689, 0.8877, 0.6846], ["Al", 0.9473, 0.9533, 0.4088], ["O", 0.3936, 0.6143, 0.3521], ["Ca", 0.5795, 0.9003, 0.8074], ["O", 0.9015, 0.2605, 0.4907], ["O", 0.6271, 0.0289, 0.9491], ["O", 0.1062, 0.631, 0.6019], ["O", 0.1342, 0.8231, 0.1661], ["Al", 0.1659, 0.9999, 0.8195], ["O", 0.4573, 0.774, 0.9264], ["Al", 0.3129, 0.893, 0.6239], ["Al", 0.5434, 0.1473, 0.891], ["Ca", 0.8591, 0.0803, 0.8945], ["Al", 0.9406, 0.9261, 0.1247], ["O", 0.0336, 0.8186, 0.4365], ["Al", 0.4036, 0.6133, 0.1973], ["Al", 0.2808, 0.3738, 0.1854], ["Al", 0.8652, 0.7279, 0.9336], ["Al", 0.3101, 0.2355, 0.4123], ["Ca", 0.53, 0.6491, 0.6137], ["Al", 0.0474, 0.7591, 0.2884], ["O", 0.9197, 0.801, 0.6374], ["O", 0.7939, 0.9719, 0.4515], ["Al", 0.7636, 0.3445, 0.0], ["Al", 0.1198, 0.14, 0.5897], ["Al", 0.4124, 0.9946, 0.4054], ["O", 0.1805, 0.4863, 0.7923], ["O", 0.7478, 0.4494, 0.8717], ["Al", 0.907, 0.2656, 0.6514], ["Al", 0.0195, 0.2524, 0.3751], ["Al", 0.6598, 0.1915, 0.6706], ["O", 0.3915, 0.258, 0.5428], ["O", 0.2082, 0.8707, 0.919], ["O", 0.8093, 0.0117, 0.1105], ["Al", 0.6517, 0.0082, 0.1011], ["O", 0.6083, 0.3379, 0.6636], ["Al", 0.6654, 0.8779, 0.4809], ["O", 0.4312, 0.3052, 0.176], ["Al", 0.0764, 0.5281, 0.8984], ["O", 0.495, 0.5071, 0.7455], ["Al", 0.6802, 0.7119, 0.1651], ["O", 0.7474, 0.6159, 0.2645], ["O", 0.3643, 0.0218, 0.5495], ["O", 0.1299, 0.4369, 0.1857], ["Al", 0.0074, 0.3636, 0.1007], ["Al", 0.8891, 0.1514, 0.1767], ["O", 0.3525, 0.7655, 0.545], ["Al", 0.7776, 0.7723, 0.6958], ["Al", 0.3829, 0.1522, 0.6624], ["O", 0.3376, 0.5043, 0.1177], ["O", 0.5651, 0.3078, 0.3575], ["O", 0.7931, 0.6807, 0.063], ["O", 0.9858, 0.621, 0.2353], ["Al", 0.1712, 0.102, 0.0745], ["O", 0.4396, 0.1866, 0.9942], ["O", 0.0253, 0.4211, 0.4036], ["Al", 0.9982, 0.7062, 0.5388], ["Al", 0.392, 0.1485, 0.1585], ["O", 0.7473, 0.4496, 0.4561], ["O", 0.9866, 0.2693, 0.2229], ["O", 0.9354, 0.6044, 0.8578], ["O", 0.7762, 0.813, 0.8448], ["Al", 0.7956, 0.1358, 0.421], ["Al", 0.4348, 0.3932, 0.6464], ["O", 0.3623, 0.7634, 0.1513], ["O", 0.1685, 0.6593, 0.3474], ["O", 0.3874, 0.914, 0.7577], ["O", 0.5155, 0.467, 0.512], ["O", 0.898, 0.6065, 0.4736], ["Al", 0.9009, 0.4442, 0.4982], ["O", 0.5357, 0.1089, 0.7336], ["O", 0.5433, 0.6453, 0.134], ["Al", 0.4911, 0.7793, 0.0698], ["O", 0.6831, 0.1904, 0.5177], ["Al", 0.5944, 0.4094, 0.8227], ["O", 0.8911, 0.4237, 0.6571], ["O", 0.8685, 0.2297, 0.031], ["Al", 0.8576, 0.5771, 0.1622], ["O", 0.007, 0.9915, 0.7983], ["O", 0.7604, 0.1802, 0.2747], ["O", 0.9478, 0.0977, 0.3448], ["Al", 0.2991, 0.7309, 0.4078], ["O", 0.1472, 0.6384, 0.9804], ["Al", 0.5079, 0.3264, 0.0464], ["O", 0.6443, 0.2648, 0.8883], ["O", 0.6655, 0.7219, 0.456], ["Al", 0.3807, 0.4807, 0.4376], ["O", 0.0199, 0.0213, 0.5489], ["O", 0.23, 0.1079, 0.7003], ["Al", 0.8297, 0.5217, 0.7638], ["O", 0.0272, 0.0554, 0.1156], ["O", 0.0516, 0.2406, 0.6814], ["O", 0.6193, 0.8537, 0.1264], ["O", 0.9692, 0.8252, 0.0059], ["O", 0.2329, 0.2266, 0.1423], ["O", 0.8701, 0.4454, 0.0918], ["O", 0.367, 0.1206, 0.3247], ["O", 0.3131, 0.4928, 0.5786], ["Al", 0.2759, 0.8825, 0.1973], ["Al", 0.62, 0.2399, 0.2386], ["O", 0.0604, 0.3867, 0.9591], ["Al", 0.2243, 0.5783, 0.6754], ["Al", 0.6245, 0.3496, 0.4894], ["O", 0.3832, 0.2879, 0.7551], ["Al", 0.0182, 0.9204, 0.665], ["O", 0.7422, 0.6225, 0.6894], ["O", 0.9292, 0.8642, 0.2621], ["O", 0.2989, 0.38, 0.3485], ["Al", 0.3271, 0.8033, 0.844], ["O", 0.6528, 0.3236, 0.11], ["O", 0.5505, 0.9386, 0.4063], ["Ca", 0.1887, 0.2834, 0.8253], ["Al", 0.1207, 0.7818, 0.0122], ["Al", 0.0904, 0.5229, 0.3043], ["O", 0.3112, 0.6769, 0.7624], ["O", 0.1754, 0.1115, 0.9257], ["Al", 0.7495, 0.6031, 0.419], ["O", 0.1563, 0.2045, 0.4505], ["O", 0.5125, 0.4403, 0.9521]]}, "run_times": ["r²SCAN and HSE06 on the channel's crystal in our DFT code (8 atoms): 8 s on 16 vCPUs (Intel Xeon).", "melt and quench of the insulator on the channel with PET-MAD, 10 runs (295 atoms): 1,305 to 1,521 s each on 16 vCPUs (AMD EPYC).", "r²SCAN relaxation of the stack in our DFT code, 10 runs (391 atoms): 175 to 639 s each on 16 vCPUs (AMD EPYC, Intel Xeon).", "melt, quench and vibrations of the glass with PET-MAD, on its energy's gradient, 6 runs (125 atoms): 2,494 to 4,776 s each on 4 vCPUs (AMD EPYC, Intel Xeon).", "r²SCAN relaxation of the glass in our DFT code, 6 runs (125 atoms): 129 to 292 s each on 16 vCPUs (AMD EPYC, Intel Xeon).", "levels of the glass in our DFT code, once with HSE06 and twice with dielectric-dependent PBE0, 6 runs (125 atoms): 138 to 217 s each on 16 vCPUs (AMD EPYC)."]}